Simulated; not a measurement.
{"formula": "BaPdSn3", "space_group": "I4mm", "property": "phonon spectrum", "method": {"name": "harmonic phonons by finite displacements in r²SCAN", "program": "The DFT code for the forces and phonopy 4.13 for the interpolation, with our own scripts for the force constants and sums", "known_error": "In our tests on crystals that r²SCAN makes metals without moments, the entropy at 298 K was typically 2% from the measured one and at worst 13% too low (13 crystals), the highest optical frequency at Γ, without any longitudinal shift, typically 4% and at worst 14% (14), and the zone's boundary wasn't tested."}, "notes": ["The force constants are from frozen waves at 10 distinct wavevectors, on a superlattice that is at least 13 Å across.", "The electrons are smeared by 0.15 eV, which weakens any anomaly that comes from the Fermi surface.", "The sums over the modes are given whether or not the crystal survives to each temperature, and leave out anharmonicity, thermal expansion and the electrons' part.", "The k-points can move a metal's low modes far: in our tests a denser mesh raised one by half in one metal, and made a large imaginary one real in another.", "An instability that the Fermi surface causes between the calculated wavevectors could be missed, as could a weak one to a uniform strain.", "The Debye temperature is that of a Debye spectrum with the same mean frequency, and can lie far from the usual one, which rests on the sound waves.", "The dispersion's lines are in the reciprocal axes of the conventional cell, and run from Γ up to the wave that doubles the primitive cell. A point with * is interpolated, which is least sure for the lowest branches, and can make a real mode imaginary.", "Wavevectors q are in the reciprocal axes of the conventional cell.", "The values leave out spin–orbit coupling."], "values": {"has_imaginary_modes": false, "highest_frequency_cm-1": 173, "optical_frequencies_at_gamma_cm-1": [68, 68, 86, 88, 88, 106, 117, 117, 150, 164, 165, 165], "frequencies_at_zone_boundary_cm-1": {"q = (0, 0, 1)": [45, 45, 62, 62, 74, 74, 82, 100, 103, 106, 122, 122, 164, 164, 173], "q = (1/2, 0, 1/2)": [54, 55, 63, 65, 74, 80, 96, 98, 107, 114, 129, 138, 147, 166, 169], "q = (1/2, 1/2, 0)": [58, 59, 65, 69, 82, 85, 91, 112, 118, 119, 124, 140, 141, 154, 173]}, "dispersion_cm-1": {"(ζ, 0, 0)": {"ζ = 0": [0, 0, 0, 68, 68, 86, 88, 88, 106, 117, 117, 150, 164, 165, 165], "ζ = 1/4*": [32, 34, 57, 67, 71, 79, 88, 92, 104, 113, 126, 145, 158, 165, 167], "ζ = 1/2": [54, 55, 65, 66, 72, 80, 93, 101, 107, 113, 128, 139, 147, 166, 169], "ζ = 3/4*": [51, 51, 64, 66, 73, 80, 87, 102, 105, 115, 119, 125, 158, 165, 171], "ζ = 1": [45, 45, 62, 62, 74, 74, 82, 100, 103, 106, 122, 122, 164, 164, 173]}, "(ζ, ζ, 0)": {"ζ = 0": [0, 0, 0, 68, 68, 86, 88, 88, 106, 117, 117, 150, 164, 165, 165], "ζ = 1/8*": [22, 24, 43, 70, 72, 79, 87, 92, 101, 117, 123, 147, 162, 163, 167], "ζ = 1/4": [39, 48, 65, 72, 77, 82, 89, 92, 98, 120, 130, 141, 156, 159, 170], "ζ = 3/8*": [55, 59, 63, 70, 74, 88, 97, 102, 106, 121, 132, 140, 145, 155, 172], "ζ = 1/2": [58, 59, 65, 69, 82, 85, 91, 112, 118, 119, 124, 140, 141, 154, 173]}, "(0, 0, ζ)": {"ζ = 0": [0, 0, 0, 68, 68, 86, 88, 88, 106, 117, 117, 150, 164, 165, 165], "ζ = 1/4*": [15, 15, 27, 67, 67, 86, 86, 87, 106, 118, 118, 144, 165, 165, 167], "ζ = 1/2": [29, 29, 52, 67, 67, 81, 81, 90, 105, 120, 120, 132, 164, 164, 171], "ζ = 3/4*": [39, 39, 64, 64, 72, 76, 76, 94, 104, 118, 121, 121, 164, 164, 172], "ζ = 1": [45, 45, 62, 62, 74, 74, 82, 100, 103, 106, 122, 122, 164, 164, 173]}}, "density_of_states": {"bin_width_cm-1": 10, "percent_of_modes": [0, 0, 1, 2, 4, 7, 10, 12, 9, 7, 8, 7, 8, 5, 4, 5, 7, 5]}, "mean_frequency_cm-1": 103, "mean_frequency_by_element_cm-1": {"Ba": 80, "Pd": 120, "Sn": 105}, "debye_temperature_of_the_mean_frequency_K": 198, "widest_gap_cm-1": 0, "zero_point_energy_meV_per_atom": 19.2, "vibrational_free_energy_meV_per_atom": {"50 K": 18, "100 K": 11, "200 K": -18, "298 K": -59, "600 K": -229, "1000 K": -514}, "vibrational_entropy_J_per_K_mol_atoms": {"50 K": 7.6, "100 K": 19.5, "200 K": 35.0, "298 K": 44.7, "600 K": 61.9, "1000 K": 74.6}, "isochoric_heat_capacity_J_per_K_mol_atoms": {"50 K": 13.1, "100 K": 20.5, "200 K": 23.7, "298 K": 24.4, "600 K": 24.8, "1000 K": 24.9}, "isochoric_specific_heat_at_298_K_J_per_g_K": 0.203, "mean_on_site_force_constant_N_per_m": {"Ba": 56, "Pd": 102, "Sn": 88}, "rms_displacement_along_one_axis_at_298_K_Å": {"Ba": 0.106, "Pd": 0.097, "Sn": 0.1}, "rms_displacement_along_one_axis_at_0_K_Å": {"Ba": 0.041, "Pd": 0.04, "Sn": 0.04}, "rms_displacement_by_axis_at_298_K_Å": {"Ba": {"c": 0.107, "perpendicular to c": 0.106}, "Pd": {"c": 0.094, "perpendicular to c": 0.099}, "Sn": {"c": 0.098, "perpendicular to c": 0.102}}}, "structure": {"cell": {"a": 4.934, "c": 11.219}, "sites": [["Ba", "2a", 0, 0, 0], ["Pd", "2a", 0, 0, 0.3501], ["Sn", "2a", 0, 0, 0.588], ["Sn", "4b", 0, 0.5, 0.2504]], "relaxed_in": "r²SCAN", "starting_structure": "a calculated one from the Materials Project"}, "ground_state": {"method": "r²SCAN", "program": "dft", "energy_above_hull_meV_per_atom": 0, "magnetic_order": "none"}, "notes_on_the_results": {"notes": ["The zone's boundary is listed only where a wave doubles the cell. The softest mode there has 66% of its kinetic energy on Sn and 25% on Pd, and moves the atoms mostly perpendicular to c.", "The spectrum has no gap wider than 6 cm⁻¹."]}, "run_times": {"this_property": ["r²SCAN single point (5 atoms, 1,024 k-points): 34 s on 4 vCPUs (Intel Xeon).", "r²SCAN single point, 58 runs: from 12 s (5 atoms, 1,024 k-points) to 4.2 min (20 atoms, 256 k-points) on 16 vCPUs, summing to 1.8 h.", "phonopy, phonon spectrum and thermal properties from given force constants (5 atoms): 2 s on 4 vCPUs (AMD EPYC).", "phonopy, phonon density of states from given force constants (5 atoms): 1 s on 4 vCPUs (AMD EPYC).", "phonopy, phonon dispersion from given force constants (5 atoms): 2 s on 4 vCPUs (AMD EPYC).", "Together these used 28 vCPU-hours."]}}